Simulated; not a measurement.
{"material": "amorphous Sb₃₃Te₅₄Se₁₃", "family": "selector and phase-change alloys", "design": {"base": "Te", "second": "Se", "second_percent": 13, "third": "Sb", "third_percent": 33, "fourth": null, "fourth_percent": 0}, "nominal_atomic_percent": {"Sb": 33.0, "Se": 13.0, "Te": 54.0}, "method": "One cell of this glass, which learned potentials quenched from the melt and DFT then relaxed. One cell's values scatter about the glass's. The melts were cooled under a load, which was chosen to bring six trial glasses near their measured densities. So fast a quench leaves more disorder than a real glass has, and the composition may really crystallise or unmix. VASP then calculated the cells in r²SCAN+rVV10 at one k-point, without spin. A cell counts as relaxed if no force is over 0.15 eV/Å. A learned potential proposes how the ions follow a strain or a field, and directions in which it slides are pinned. That can leave one cell's modulus a fifth too high. The moduli are Voigt's averages, an upper bound. Neighbours are counted within 0.4 Å of the sum of their covalent radii but not across four-membered rings, and their means are over the atoms. The mean bond length averages each kind of bond's median. The formation energy is from the elements' crystals and molecules, whose runs had their own cutoff and k-meshes, with no correction. The electrons' responses are plain r²SCAN's. The spectrum is of independent electrons on a finer mesh, with the empty bands raised by HSE06's shift. Tauc's line is fitted where α is 100,000 to 400,000 per cm. The index is at 1550 nm, from that spectrum alone. The index leaves out the defects' absorption, below the Tauc gap or under 0.25 eV in r²SCAN. A nearly gapless cell's index can be a fifth from the others'.", "check_against_measurements": {"summary": "Against measurements on chalcogenide films and glasses, this method's mean error, and its root-mean-square error in a change, were: density 3% low and 4% (32 cases, and 1 with no value); Young's modulus 14% low and 20% (32 cases); index 7% high and 11% (18 cases); dielectric constant κ 4% high and 24% (8 cases, and 2 with no value); Tauc gap 22% low and 29% (27 cases). Over amorphous materials of all sorts, they were 1% high and 2% for 50 bond lengths, and 1% high and 13% for 53 coordination numbers. Between like materials the Tauc gap did no better than predicting no change. There were too few cases to judge dielectric constant κ. No formation energy or thermal conductivity was compared.", "properties": {"density": {"bar": "met", "least_change_taken_as_resolved": "10%"}, "Young's modulus": {"bar": "missed, with an error in a change of 20%, against a bar of 13% and 44% for predicting no change", "least_change_taken_as_resolved": "22%"}, "refractive index": {"bar": "missed, with an error in a change of 11%, against a bar of 3.5% and 22% for predicting no change", "least_change_taken_as_resolved": "13%"}, "mean bond length": {"bar": "missed, with an error in a change of 2.7% among films, against a bar of 2% and 22% for predicting no change", "least_change_taken_as_resolved": "4%"}, "mean coordination number": {"bar": "missed, with an error in a change of 13% (15% among films), against a bar of 10% and 69% for predicting no change", "least_change_taken_as_resolved": "17%"}}, "failed": {"Tauc gap, between like materials": "an error in a change of 29%, against a bar of 9% and 24% for predicting no change"}}, "atoms_in_the_cell": {"Sb": 32, "Se": 13, "Te": 53}, "density_g_per_cm3": 5.739, "youngs_modulus_gpa": 19.939, "mean_coordination": 2.653, "mean_bond_length_angstrom": 2.841, "formation_energy_ev_per_atom": -0.029, "bulk_modulus_gpa": 16.675, "shear_modulus_gpa": 7.664, "failures": [], "structure_from_the_learned_potential": {"cubic_cell_side_angstrom": 14.77, "positions_angstrom": {"Sb": [[13.349, 9.688, 6.782], [8.201, 4.388, 9.808], [11.037, 8.196, 9.945], [13.669, 3.342, 7.372], [3.051, 10.076, 0.279], [5.503, 11.902, 2.52], [9.812, 3.247, 5.951], [10.298, 7.25, 13.647], [6.22, 5.243, 4.748], [0.66, 10.54, 3.264], [0.438, 12.551, 9.378], [13.197, 2.79, 3.743], [8.662, 13.101, 4.517], [3.749, 11.175, 8.148], [12.9, 4.41, 0.258], [9.79, 1.051, 12.615], [4.737, 13.994, 10.405], [13.614, 8.965, 0.048], [12.708, 0.888, 10.475], [11.415, 12.005, 10.735], [6.354, 5.596, 0.364], [2.971, 2.873, 7.992], [11.253, 9.683, 3.523], [1.612, 2.563, 1.224], [4.988, 2.967, 12.364], [5.211, 14.533, 5.875], [9.827, 13.138, 0.778], [1.392, 8.641, 11.572], [0.961, 3.846, 12.12], [3.381, 9.374, 4.653], [1.004, 0.281, 5.363], [12.592, 13.44, 4.278]], "Se": [[11.63, 4.741, 4.981], [2.599, 11.498, 10.491], [2.473, 12.104, 1.979], [12.437, 0.845, 5.791], [10.373, 14.569, 3.13], [11.545, 2.755, 1.735], [11.135, 11.603, 5.511], [1.326, 3.349, 6.02], [0.015, 1.802, 9.179], [7.277, 3.843, 13.444], [3.295, 14.613, 4.126], [13.454, 8.513, 4.351], [14.225, 2.431, 13.748]], "Te": [[8.404, 5.424, 7.169], [7.983, 3.173, 3.558], [10.969, 3.232, 9.14], [14.276, 5.824, 8.662], [10.974, 10.134, 13.284], [13.205, 11.47, 1.657], [8.756, 13.404, 11.201], [5.575, 11.634, 5.341], [0.288, 4.802, 2.432], [8.301, 11.5, 13.429], [0.373, 12.201, 5.716], [3.061, 14.263, 7.94], [6.431, 1.417, 9.834], [1.309, 8.113, 1.382], [11.704, 7.195, 1.475], [5.412, 3.08, 6.543], [0.112, 0.401, 2.614], [11.62, 7.265, 7.269], [11.838, 14.574, 14.025], [0.817, 10.803, 13.303], [8.263, 0.716, 0.236], [5.428, 12.548, 13.365], [7.811, 8.044, 14.766], [13.764, 10.12, 9.915], [3.888, 7.739, 13.039], [8.901, 0.293, 8.733], [5.278, 5.218, 10.545], [6.633, 14.672, 3.183], [11.847, 13.818, 8.479], [8.309, 11.015, 2.648], [8.583, 7.03, 10.817], [5.59, 9.576, 11.763], [14.383, 6.717, 12.802], [4.713, 7.463, 6.345], [5.121, 0.33, 14.561], [2.651, 5.404, 9.395], [4.0, 5.451, 2.916], [7.03, 8.703, 7.573], [2.313, 1.266, 11.506], [10.604, 4.137, 13.186], [6.282, 12.087, 9.054], [2.373, 14.73, 13.938], [12.427, 4.969, 10.871], [3.045, 4.508, 13.987], [3.824, 2.656, 3.087], [1.869, 6.909, 5.194], [14.213, 13.6, 11.805], [8.452, 5.652, 2.242], [4.717, 8.57, 9.284], [9.747, 10.481, 9.013], [9.562, 8.21, 5.495], [5.039, 8.844, 2.423], [1.159, 8.624, 7.376]]}}, "structure_relaxed_by_dft": {"cubic_cell_side_angstrom": 15.009, "positions_angstrom": {"Sb": [[13.65, 9.549, 6.922], [8.47, 4.504, 10.081], [11.33, 8.372, 10.427], [13.719, 3.347, 7.742], [3.017, 9.97, 0.188], [5.295, 12.028, 2.481], [9.891, 3.068, 5.85], [10.17, 7.407, 14.073], [6.467, 5.421, 4.539], [0.701, 10.5, 3.321], [0.587, 12.693, 9.541], [13.437, 2.668, 3.947], [8.849, 13.376, 4.655], [3.853, 11.164, 8.328], [13.072, 4.424, 0.468], [9.508, 1.504, 12.857], [4.991, 14.583, 10.049], [13.837, 8.882, 14.973], [13.099, 0.77, 10.934], [11.179, 12.502, 10.958], [6.104, 6.559, 0.218], [2.485, 2.946, 8.275], [11.479, 9.822, 3.62], [1.483, 2.531, 1.282], [5.153, 3.204, 12.866], [5.263, 14.855, 5.958], [9.947, 13.331, 0.687], [1.144, 8.883, 11.498], [1.04, 3.806, 12.388], [3.496, 9.373, 4.928], [1.132, 0.195, 5.214], [12.864, 13.55, 4.238]], "Se": [[11.905, 4.566, 5.248], [2.703, 11.579, 10.657], [2.461, 12.076, 1.861], [12.735, 0.679, 5.837], [10.608, 14.667, 3.096], [11.797, 2.667, 1.886], [11.42, 11.7, 5.504], [0.932, 3.661, 6.307], [0.156, 2.029, 9.503], [7.192, 4.641, 13.915], [3.48, 14.836, 4.038], [13.664, 8.54, 4.423], [14.713, 2.336, 14.306]], "Te": [[8.534, 5.148, 7.298], [8.351, 3.516, 3.323], [10.957, 2.995, 9.909], [14.109, 5.829, 9.16], [11.351, 9.875, 13.305], [13.467, 11.472, 1.748], [8.692, 13.959, 10.999], [5.777, 11.983, 5.29], [0.262, 4.748, 2.548], [8.251, 12.068, 13.348], [0.468, 12.491, 5.702], [2.89, 14.464, 8.111], [6.693, 1.634, 8.906], [1.32, 8.109, 1.497], [11.853, 7.152, 1.488], [4.836, 2.97, 6.167], [0.054, 0.296, 2.529], [11.884, 7.262, 7.609], [11.747, 14.956, 13.442], [0.758, 10.82, 13.532], [8.387, 0.684, 0.366], [5.546, 12.773, 13.541], [7.89, 8.778, 0.03], [14.006, 10.204, 10.095], [4.2, 7.643, 13.134], [9.135, 0.331, 8.329], [5.08, 4.621, 10.334], [7.104, 0.457, 3.814], [12.218, 14.037, 8.813], [8.409, 11.589, 2.47], [8.743, 7.172, 10.962], [5.759, 9.728, 12.033], [14.646, 6.837, 12.939], [5.325, 7.699, 6.428], [5.267, 0.268, 14.972], [2.423, 5.418, 9.875], [4.026, 5.561, 2.975], [7.655, 8.999, 7.353], [2.737, 1.457, 11.788], [10.637, 4.049, 13.804], [6.334, 12.348, 9.003], [2.619, 14.853, 14.062], [12.417, 4.877, 11.47], [3.093, 4.675, 14.217], [3.809, 2.744, 3.54], [2.19, 6.881, 5.254], [14.865, 13.838, 12.006], [8.397, 6.257, 2.569], [5.104, 8.78, 9.46], [10.088, 10.567, 9.178], [9.813, 8.174, 5.621], [5.143, 9.159, 2.561], [1.19, 8.465, 7.476]]}}, "run_times": ["melt and quench on a learned NEP in LAMMPS, and an anneal on PET-MAD-S 1.6, 6 runs (98 to 102 atoms): 1,110 to 2,302 s each on 4 vCPUs (AMD EPYC).", "r²SCAN+rVV10 relaxation in VASP, 5 runs (98 to 102 atoms): 1,089 to 2,637 s each on 16 vCPUs (AMD EPYC).", "a step, with no result, 3 runs: 88 to 138 s each on 16 vCPUs (AMD EPYC).", "r²SCAN+rVV10 elastic constants in VASP, 5 runs (98 to 102 atoms): 1,737 to 2,365 s each on 16 vCPUs (AMD EPYC).", "HSE06 levels in VASP, 3 runs (98 to 102 atoms): 173 to 290 s each on 16 vCPUs (AMD EPYC, Intel Xeon).", "r²SCAN optical spectrum in VASP, 3 runs (98 to 102 atoms): 706 to 1,020 s each on 16 vCPUs (AMD EPYC)."]}